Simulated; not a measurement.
{"formula": "MgCu5Au7", "space_group": "Imm2", "property": "relaxed structure and formation energy", "method": {"name": "r²SCAN", "program": "dft", "known_error": "On alloys and other crystals with few anions or none in our tests, it missed measured formation enthalpies by 0.05 eV per atom and volumes by 1.5% on average. Its competing phases and elements may have used any of our builds. Put on one zero, their energies agreed within 0.13 meV per atom in nine of ten, but about one magnetic run in fifty ended in another state."}, "notes": ["A learned potential took the relaxation's first steps, and DFT finished it. No distortion of lower symmetry was looked for, except any that an order of spins or orbitals brings, so the crystal may be unstable against one.", "The values with spin–orbit coupling rest on a further run, with no atom moved. All the others leave it out.", "The hull is built from a list of measured and predicted phases of these elements, in the same method. Most of those were relaxed by a learned potential and then loosely by DFT, which in a few left the potential's cell as it was.", "In our tests the cohesive energies of 22 transition metals missed by 0.4 eV per atom on average, and a compound carries its elements' errors in proportion.", "The states at the Fermi level are averaged over about 0.1 eV.", "A label such as Cu1 counts that element's sites, in the structure's order.", "The formation energy is relative to hcp Mg, fcc Cu and fcc Au.", "Our list of phases has no other structure of this formula, so none was compared."], "structure": {"cell": {"a": 5.168, "b": 8.826, "c": 8.989}, "sites": [["Mg", "2a", 0, 0, 0], ["Cu", "2b", 0, 0.5, 0.2623], ["Cu", "8e", 0.248, 0.2545, 0.2526], ["Au", "2a", 0, 0, 0.3474], ["Au", "2a", 0, 0, 0.6763], ["Au", "2b", 0, 0.5, 0.7384], ["Au", "4d", 0, 0.3115, 0.4965], ["Au", "4d", 0, 0.3299, 0.0075]], "relaxed_in": "r²SCAN", "before_relaxation": {"source": "a calculated one from the Alexandria database", "space_group": "Imm2", "cell": {"a": 5.194, "b": 8.983, "c": 9.118}, "sites": [["Mg", "2a", 0, 0, 0], ["Cu", "2b", 0, 0.5, 0.2592], ["Cu", "8e", 0.2476, 0.254, 0.2489], ["Au", "2a", 0, 0, 0.3481], ["Au", "2a", 0, 0, 0.6753], ["Au", "2b", 0, 0.5, 0.7333], ["Au", "4d", 0, 0.3111, 0.4932], ["Au", "4d", 0, 0.3312, 0.0035]]}}, "values": {"formation_energy_eV_per_atom": -0.107, "energy_above_hull_meV_per_atom": 54, "cohesive_energy_eV_per_atom": 3.58, "band_gap_eV": 0.0, "states_at_fermi_level_per_eV_per_atom": 0.28, "unenhanced_sommerfeld_coefficient_mJ_per_K2_per_mol_of_atoms": 0.67, "density_g_per_cm3": 13.94, "volume_Å3_per_atom": 15.77, "magnetic_order": "none", "formation_energy_with_spin_orbit_eV_per_atom": -0.112, "band_gap_with_spin_orbit_eV": 0.0, "states_at_fermi_level_with_spin_orbit_per_eV_per_atom": 0.28, "dimensions_of_bonding": 3, "is_polar": true, "nearest_neighbours_Å": {"Cu–Cu": 2.52, "Cu–Au": 2.59, "Mg–Au": 2.91}, "neighbours": {"Mg": "10 Au at 2.91 to 3.36 Å and 10 Cu (2 at 3.35, 4 at 3.37 and 4 at 3.44 Å)", "Cu1": "4 Cu at 2.52 Å, 6 Au (2 at 2.68, 2 at 2.70 and 2 at 2.74 Å) and 2 Mg at 3.35 Å [distorted icosahedron]", "Cu2": "3 Cu (1 at 2.52, 1 at 2.56 and 1 at 2.60 Å), 7 Au at 2.59 to 2.74 Å and 2 Mg at 3.37 and 3.44 Å [distorted icosahedron]", "Au1": "4 Cu at 2.72 Å, 9 Au at 2.76 to 3.32 Å and 1 Mg at 3.12 Å", "Au2": "6 Cu (4 at 2.62 and 2 at 2.70 Å), 1 Mg at 2.91 Å and 7 Au (1 at 2.96, 2 at 3.19 and 4 at 3.35 Å)", "Au3": "4 Cu at 2.60 Å, 6 Au (2 at 2.74, 2 at 2.76 and 2 at 2.85 Å) and 2 Mg at 3.36 Å [distorted icosahedron]", "Au4": "5 Cu (2 at 2.59, 1 at 2.68 and 2 at 2.71 Å), 6 Au at 2.74 to 3.33 Å and 2 Mg at 3.07 Å", "Au5": "5 Cu (2 at 2.63 and 3 at 2.74 Å), 8 Au at 2.85 to 3.35 Å and 1 Mg at 2.91 Å"}, "lowest_mixture_of_other_formulas": [{"formula": "CuAu", "space_group": "P4/mmm", "share_of_atoms": 0.538, "formation_energy_eV_per_atom": -0.055, "structure_is_from": "the Materials Project"}, {"formula": "MgAu3", "space_group": "Cmcm", "share_of_atoms": 0.308, "formation_energy_eV_per_atom": -0.408, "structure_is_from": "the Materials Project"}, {"formula": "Cu3Au", "space_group": "Pm-3m", "share_of_atoms": 0.154, "formation_energy_eV_per_atom": -0.041, "structure_is_from": "the Materials Project"}], "energy_above_that_mixture_meV_per_atom": 54}, "notes_on_the_results": {"notes": ["No lower state came from starting with parallel spins."]}, "run_times": {"relaxation_and_ground_state": ["The learned potential PET-MAD, first guess at the structure, which DFT may not use (13 atoms): 9 s on 4 vCPUs (Intel Xeon).", "r²SCAN single point, 4 runs (13 atoms): from 35 s (160 k-points, light settings) to 62 s (160 k-points, spin-polarised, light settings) on 4 vCPUs (Intel Xeon), summing to 3.0 min.", "r²SCAN single point (13 atoms, 500 k-points): 23 s on 16 vCPUs (Intel Xeon).", "r²SCAN relaxation, 2 runs (13 atoms, 5 steps): 20 s (180 k-points) and 56 s (500 k-points) on 16 vCPUs (Intel Xeon).", "r²SCAN single point with band energies (13 atoms, 256 k-points, bands at 228 k-points): 43 s on 16 vCPUs (Intel Xeon).", "r²SCAN single point with density of states (13 atoms, 144 k-points, 1,152-point k-mesh for the density of states): 30 s on 16 vCPUs (Intel Xeon).", "r²SCAN+SOC single point with density of states (13 atoms, 144 k-points, 1,152-point k-mesh for the density of states): 2.1 min on 16 vCPUs (Intel Xeon).", "Together these used 92 vCPU-minutes."]}}